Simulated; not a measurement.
{"formula": "K3Ce2NpSe6", "space_group": "C2/m", "property": "Bader charges", "method": {"name": "r²SCAN+rVV10, with Bader's analysis of the density", "program": "our DFT code", "known_error": "In our tests on over 100 crystals, our DFT code's and VASP's mean charges of an element differed by 0.01 e in the median, and by about 0.3 e at most, in perchlorates, where our DFT code's match a calculation with all the electrons."}, "notes": ["A Bader charge is not an oxidation state: in a salt it's usually smaller, and in an alloy it also counts how the atoms share the space.", "Our own script averages the atoms' charges, and gives any maximum of the density on a bond between two like atoms of a non-metal or metalloid to those atoms.", "The values leave out spin–orbit coupling.", "The remaining notes are on the crystal's structure and ground state.", "r²SCAN leaves the 4f electron of trivalent Ce at the Fermi level, which can make an insulator a metal. A partly filled 4f shell has several states in r²SCAN, and a calculation can end in one that is up to 0.1 eV per atom above the lowest.", "A partly filled 5f shell has several states in r²SCAN, and a calculation can end in one that is up to 0.1 eV per atom above the lowest, with another gap and another ranking of the magnetic orders.", "The ground state's moments on neptunium are the spins alone, without the orbital moments that spin–orbit coupling brings. The real moments on neptunium, and their order, may be quite different, or they may vanish.", "r²SCAN puts the filled 5f levels of neptunium too high and the empty ones too low, so the real gap may be much wider than r²SCAN's.", "r²SCAN+rVV10 can choose the wrong magnetic order, or give one to a crystal that really has none."], "caution": "The crystal's structure or ground state is in some doubt; see the notes after the results.", "values": {"mean_charges_e": {"K": 0.8, "Ce": 1.81, "Np": 1.82, "Se": -1.3}, "mean_basin_volumes_Å3": {"K": 21.6, "Ce": 21.5, "Np": 22.5, "Se": 39.9}}, "structure": {"cell": {"a": 7.533, "b": 13.048, "c": 7.938, "beta": 108.44}, "sites": [["K", "2a", 0, 0, 0], ["K", "4g", 0, 0.3326, 0], ["Ce", "4h", 0, 0.1666, 0.5], ["Np", "2d", 0, 0.5, 0.5], ["Se", "4i", 0.2408, 0, 0.7131], ["Se", "8j", 0.2361, 0.3348, 0.713]], "relaxed_in": "r²SCAN+rVV10", "starting_structure": "a calculated one from the Alexandria database"}, "ground_state": {"method": "r²SCAN+rVV10", "program": "our DFT code", "energy_above_hull_meV_per_atom": 0, "magnetic_order": "ferromagnetic", "kind_of_order_is_decided_in_this_method": false}, "notes_on_the_results": {"notes": ["The remaining notes are on the crystal's structure and ground state.", "The magnetic order is undecided, since the lowest states are too close to rank with confidence.", "The gap depends on the order: in r²SCAN+rVV10 and on the same k-points, another state, with opposed spins and no net moment, has a gap that is 0.05 eV wider."]}, "run_times": {"this_property": ["Our DFT code, r²SCAN+rVV10 single point with Bader charges (12 atoms, 108 k-points, spin-polarised): 2.5 min on 16 vCPUs (Intel Xeon)."]}}